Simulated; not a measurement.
{"formula": "CoB", "space_group": "Pnma", "property": "lattice thermal conductivity", "of": {"temperature_K": 600}, "method": {"name": "the phonons' Boltzmann equation with three-phonon, four-phonon and isotope scattering but none by electrons, and wave-like tunnelling between branches, on forces from r²SCAN", "program": "The DFT code, phono3py 4.13 and FourPhonon 1.3, with our own scripts for the force constants", "known_error": "In our test on six metals, against the lattice's part in published calculations that have the electrons' scattering, three came within 15% and three were about 2 to 4 times too high, and four carbides and nitrides that we checked for their high values were 4 to 9 times too high."}, "notes": ["The conductivity is a mean over directions, for the perfect lattice as it is at 0 K, whether or not that survives to this temperature.", "The force constants were fitted to the forces in 140 randomly displaced supercells, without the long-range forces of Born charges, which need a gap.", "In r²SCAN the crystal has no gap, or one of under 0.1 eV. Heat that electrons carry, which is most of a good metal's, is left out, and so is their scattering of phonons. In our test, InAs, InSb and black phosphorus, whose calculated gaps are under 0.1 eV, came within 13% of their measured conductivities. Cu, TiC and θ-TaN came within 15% of the lattice's part in published calculations that have that scattering, but W was 4 times as high. Al was about 2 to 3.5 times as high as published even without it.", "The strongest bonds set the cubic forces' share, which says little of a loosely held atom.", "The carriers' medians are weighted by the heat that each mode carries, and that of the free path needn't be the product of the other two. These medians follow whichever modes still carry the heat, so more scattering can raise them.", "The carriers' speed along a direction is only its part that way, and the figures that name no direction are of the mean.", "Branches are counted from the lowest at each wavevector.", "The phonons' mesh has 1,287 wavevectors, and a listed mode's share of the heat is that of all its equivalent wavevectors together. The modes nearest Γ also stand for the longer waves that the mesh misses, so their shares, and those of the lowest frequencies, depend on the mesh.", "Tunnelling between branches is in the conductivity, and is left out of the shares of the heat and of the medians. Tunnelling isn't calculated again for any figure in grains, with one isotope or without four-phonon scattering.", "The grains' walls are taken to scatter every phonon.", "The heat capacity and the diffusivity too are the vibrations' alone.", "The supercells' electrons are smeared by 0.2 eV, which weakens any anomaly that comes from the Fermi surface.", "Wavevectors q are in the reciprocal axes of the conventional cell."], "caution": "The crystal's structure or ground state is in some doubt; see the notes after the results.", "structure": {"cell": {"a": 5.114, "b": 3.044, "c": 3.881}, "sites": [["Co", "4c", 0.1772, 0.25, 0.1276], ["B", "4c", 0.0322, 0.25, 0.6251]], "relaxed_in": "r²SCAN", "starting_structure": "a measured one from the Crystallography Open Database"}, "values": {"conductivity_W_per_m_K": 15, "conductivity_by_axis_W_per_m_K": {"a": 9.3, "b": 16, "c": 19}, "isotopically_pure_conductivity_W_per_m_K": 15, "conductivity_in_100_nm_grains_W_per_m_K": 11, "lattice_thermal_diffusivity_mm2_per_s": 3.0, "isochoric_heat_capacity_MJ_per_m3_K": 4.98, "heat_carriers": {"median_free_path_nm": 18, "median_speed_km_per_s": 4.0, "median_lifetime_ps": 4.3, "percent_of_heat_capacity_that_carries_half_the_heat": 1.7}, "heat_carriers_along_the_best_direction": {"median_speed_km_per_s": 3.2, "median_lifetime_ps": 4.2, "percent_of_heat_capacity_that_carries_half_the_heat": 1.1}, "heat_carriers_along_the_worst_direction": {"median_speed_km_per_s": 2.6, "median_lifetime_ps": 3.9, "percent_of_heat_capacity_that_carries_half_the_heat": 1.2}, "frequency_below_which_heat_is_carried_cm-1": {"50%": 150, "90%": 264}, "percent_of_heat_by_frequency_cm-1": {"0 to 100": 28, "100 to 150": 21, "150 to 200": 26, "200 to 250": 11, "250 to 300": 8, "300 to 350": 3, "over 350": 2}, "percent_of_heat_by_branch": {"1": 21, "2": 22, "3": 31, "4": 4, "5": 4, "6": 2, "7 to 24": 16}, "modes_that_carry_the_most_heat": [{"branch": 3, "at": "q = (0, 1/13, 0)", "equivalent_wavevectors": 2, "frequency_cm-1": 68, "speed_km_per_s": 7.8, "lifetime_ps": 46, "percent_of_heat": 4.2}, {"branch": 3, "at": "q = (0, 0, 1/11)", "equivalent_wavevectors": 2, "frequency_cm-1": 66, "speed_km_per_s": 8.3, "lifetime_ps": 29, "percent_of_heat": 2.8}, {"branch": 3, "at": "q = (1/9, 0, 1/11)", "equivalent_wavevectors": 4, "frequency_cm-1": 86, "speed_km_per_s": 7.8, "lifetime_ps": 15, "percent_of_heat": 2.1}, {"branch": 3, "at": "q = (0, 1/13, 1/11)", "equivalent_wavevectors": 4, "frequency_cm-1": 100, "speed_km_per_s": 8.4, "lifetime_ps": 11, "percent_of_heat": 1.9}, {"branch": 3, "at": "q = (1/9, 1/13, 1/11)", "equivalent_wavevectors": 8, "frequency_cm-1": 114, "speed_km_per_s": 7.9, "lifetime_ps": 7.0, "percent_of_heat": 1.8}, {"branch": 1, "at": "q = (0, 1/13, 1/11)", "equivalent_wavevectors": 4, "frequency_cm-1": 51, "speed_km_per_s": 4.3, "lifetime_ps": 38, "percent_of_heat": 1.7}, {"branch": 3, "at": "q = (1/9, 2/13, 1/11)", "equivalent_wavevectors": 8, "frequency_cm-1": 159, "speed_km_per_s": 6.9, "lifetime_ps": 8.3, "percent_of_heat": 1.4}, {"branch": 3, "at": "q = (1/9, 0, 0)", "equivalent_wavevectors": 2, "frequency_cm-1": 53, "speed_km_per_s": 7.3, "lifetime_ps": 19, "percent_of_heat": 1.2}], "heat_capacity_weighted_anharmonic_linewidth_percent_of_frequency": 1.9, "cubic_forces_at_classical_thermal_displacements_percent_of_harmonic": 20, "four_phonon_percent_of_heat_carrying_phonons_scattering": 10, "tunnelling_percent_of_conductivity": 2}, "ground_state": {"method": "r²SCAN", "program": "dft", "energy_above_hull_meV_per_atom": 0, "magnetic_order": "none"}, "notes_on_the_results": {"notes": ["The conductivity would be 12% higher without four-phonon scattering, and 3% lower in the relaxation-time approximation.", "Our own correction for the longest sound waves, which phono3py's mesh samples poorly, gives 10% of the conductivity.", "A separate calculation of its harmonic spectrum, by frozen waves, found no imaginary mode at its own wavevectors.", "The remaining notes are on the crystal's structure and ground state.", "The ground state's bands, in r²SCAN, touch or overlap only slightly, and that functional can close a real gap."]}, "run_times": {"this_property": ["Drawing of randomly displaced supercells: 1 s on 4 vCPUs (AMD EPYC).", "r²SCAN single point, 144 runs: from 12 s (24 atoms, 100 k-points) to 1.7 min (40 atoms, 150 k-points) on 16 vCPUs, summing to 86 min.", "phono3py and FourPhonon, phonon Boltzmann transport with three-phonon scattering and randomly sampled four-phonon processes, after a fit of force constants to given forces (8 atoms, 1,287 three-phonon q-points): 3.3 min on 16 vCPUs (AMD EPYC).", "Together these used 24 vCPU-hours."]}}